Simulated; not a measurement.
{"material": "amorphous SiO₂/largely crystalline HfO₂ with an oxide layer of 75% Sr and 25% Nb", "family": "dipole layers between amorphous silica and largely crystalline hafnia", "design": {"dopant": "Nb", "codopant": "Sr", "share": 75}, "added_cations_1e14_per_cm2": {"Nb": 1.81, "Sr": 5.44}, "method": "Learned potentials made this structure. NEP89 quenched the two films, and PET-MAD relaxed them, and then, with every mass set to 25 u, melted the middle of the stack at 5000 K, held it at 3200 K for 4.5 ps, cooled it to 1400 K in 9 ps and then to 100 K, and relaxed it. r²SCAN at 500 eV (PAW, Γ point, dipole correction) then relaxed it for up to 12 steps, towards 0.12 eV/Å. Atoms tagged 0 stayed where the potentials put them, and those tagged 2 moved as one body. The undoped stacks' and crystalline oxides' values were calculated beforehand in the DFT code, with the same PAW files. A threshold shift is the vacuum step of a blank, which is the same stack with a layer of HfO₂, less this stack's.", "check_against_measurements": "This method missed its check: for six elements, differences between mean shifts were 0.32 V off, where 0.25 was allowed and predicting no change gives 0.44. That supports a large change's direction, and not its size. The other quantities are unchecked. No measured shift was compared for Nb. Measured with Sr alone, in other stacks: the most negative of five caps of unknown dose (Kirsch et al., Applied Physics Letters, 2008), whose shifts were 0.25 to 0.6 V in size (Sivasubramani et al., VLSI Symposium 2007).", "limits": "There is no silicon channel, gate metal or fixed charge, and the layer was put at the interface by hand. The potentials have no explicit long-range electrostatics. PET-MAD's energies favour large dipoles more than r²SCAN's do, so it probably exaggerates differences between layers. The slab's free faces can set its gap. The melt's height is fixed by an assumed volume for each oxide, which the added thickness mostly repeats.", "note": "This is one small glass. Its step scatters from glass to glass by 0.6 to 1.2 V, depending on the layer, so only the mean of many is a prediction. A state's shares are as the DFT code divides it among the atoms, and another division would give other shares.", "zero_of_the_shifts": "The blank only adds HfO₂ to HfO₂, which should shift nothing, yet its vacuum step lies 0.26 ± 0.05 V from that of the stack with no layer, for an unknown cause. So the zero of these shifts is unsure by about that much, and those from the blank were mostly more negative than the measured ones.", "threshold_shift_of_all_cells_V": {"mean": -0.974, "standard_error": 0.083, "cells": 128, "mean_from_the_stack_with_no_layer": -0.709}, "r2SCAN": {"vacuum_step_hafnia_less_silica_eV": -1.333, "slab_gap_eV": 3.867, "highest_filled_state_shares": {"O": 0.94, "Si": 0.0, "Hf": 0.05, "Nb": 0.0, "Sr": 0.01}, "lowest_empty_state_shares": {"O": 0.33, "Si": 0.02, "Hf": 0.04, "Nb": 0.59, "Sr": 0.02}, "threshold_shift_V": 0.566, "largest_force_left_eV_per_angstrom": 0.08, "dopants": {"Nb": {"effective_coordination_number": 4.7, "oxygen_bond_angstrom": 1.925, "share_of_its_oxygens_on_Si": 0.5, "share_of_its_oxygens_on_Hf": 0.4}, "Sr": {"effective_coordination_number": 5.85, "oxygen_bond_angstrom": 2.605, "share_of_its_oxygens_on_Si": 0.47, "share_of_its_oxygens_on_Hf": 0.69}}, "Si_O_Si_bridges": 41, "oxygens_on_one_Si": 15, "O_O_bonds": 0}, "structure_from_the_learned_potentials": {"cell_angstrom": [10.5, 10.5, 29.0], "elements": "O Si Si O O Si Si O O Si O O O O O O Si Si O O O O O Si O O O O O Si O O Si Si Si O O O O O Si O Si O O Si O Si O O O O O O Si Si Si O Si O Si O O O O O Si Si Si O O O O O Hf O O O O O Hf O Hf O Hf O O O O Hf O O O O O Hf O Hf Hf O Hf O O Hf Hf O O O O Hf O O Hf O O Hf Hf O Hf Hf O Hf Hf O O O Hf O O O O Hf O Hf O O Hf Hf O O O O O O O Nb O Sr Sr O O O Sr Nb O Sr O O O O Sr Sr O", "tags": "1000100101101101111100110000111110100111001011001001100111001011001001112222122121212212112222211222212112121122122112121111112121122112221111111111111111111111111", "positions_angstrom": [[8.952, 4.755, 13.964], [0.858, 0.258, 6.416], [0.683, 7.931, 6.068], [0.767, 7.976, 7.698], [4.999, 10.399, 11.503], [5.648, 7.048, 6.323], [1.409, 3.101, 6.481], [0.292, 6.517, 15.007], [6.904, 7.275, 5.27], [0.713, 2.335, 14.734], [8.591, 1.338, 10.278], [8.52, 2.298, 7.944], [3.001, 1.411, 12.11], [3.509, 9.963, 13.814], [2.857, 6.079, 7.788], [0.685, 2.328, 13.047], [0.009, 8.115, 15.422], [4.19, 0.524, 12.777], [10.071, 9.568, 9.625], [0.738, 0.906, 10.87], [10.346, 3.455, 6.223], [1.143, 9.414, 5.534], [9.748, 1.859, 15.188], [9.748, 0.276, 10.674], [4.306, 6.373, 5.667], [8.108, 4.556, 6.722], [7.948, 8.412, 7.355], [8.141, 2.042, 5.47], [10.067, 7.474, 11.824], [8.41, 2.833, 9.522], [5.777, 5.653, 10.161], [1.901, 8.139, 9.706], [4.173, 5.565, 13.925], [8.178, 8.204, 5.734], [5.827, 9.158, 10.891], [1.36, 10.481, 7.939], [1.685, 6.778, 5.54], [1.772, 3.275, 10.718], [6.256, 9.424, 9.349], [9.98, 8.904, 14.113], [8.206, 0.493, 6.024], [6.148, 6.028, 7.471], [7.326, 5.128, 10.462], [6.993, 0.261, 7.119], [9.4, 8.125, 16.566], [1.576, 2.018, 11.717], [1.627, 2.932, 8.068], [8.802, 3.104, 6.547], [9.259, 10.239, 12.117], [5.395, 8.51, 7.052], [6.852, 3.969, 8.973], [9.923, 3.477, 9.578], [3.174, 6.087, 10.498], [9.749, 0.4, 6.538], [2.838, 5.842, 6.194], [0.976, 3.765, 9.376], [4.673, 6.336, 11.032], [4.75, 7.946, 11.112], [6.639, 9.308, 7.787], [1.596, 1.596, 5.848], [10.078, 5.027, 15.099], [2.412, 4.269, 5.908], [4.99, 5.646, 12.502], [7.872, 3.622, 11.006], [9.667, 7.594, 5.545], [8.064, 9.692, 5.029], [2.204, 6.506, 9.235], [0.899, 9.18, 8.789], [7.376, 5.182, 8.039], [8.201, 5.907, 9.258], [4.641, 3.384, 16.748], [1.027, 5.4, 9.329], [4.626, 6.716, 22.159], [4.296, 8.465, 23.97], [3.148, 10.216, 23.544], [7.105, 4.966, 23.924], [6.677, 2.518, 18.037], [9.549, 8.469, 23.968], [7.148, 10.219, 21.965], [0.98, 3.488, 18.058], [0.484, 1.466, 22.438], [0.876, 6.834, 18.165], [5.74, 4.965, 22.446], [8.396, 8.574, 20.17], [3.15, 3.215, 23.542], [1.853, 4.971, 23.92], [3.687, 2.73, 19.305], [7.154, 6.71, 21.963], [5.86, 1.419, 20.294], [7.232, 10.249, 19.776], [4.624, 3.216, 22.151], [4.622, 10.219, 22.16], [9.875, 6.719, 22.155], [1.851, 1.466, 23.91], [9.548, 4.971, 23.971], [1.815, 10.221, 19.624], [3.145, 8.7, 19.872], [8.404, 6.716, 23.548], [5.739, 1.468, 22.449], [9.546, 1.462, 23.966], [8.402, 3.217, 23.553], [5.69, 10.166, 18.329], [1.898, 3.22, 21.958], [1.905, 3.187, 19.776], [4.65, 8.344, 18.546], [7.154, 3.216, 21.966], [4.706, 0.991, 16.028], [9.874, 3.22, 22.162], [0.972, 1.491, 20.242], [7.138, 5.625, 13.699], [9.868, 10.216, 22.149], [7.107, 8.466, 23.916], [10.197, 5.05, 18.341], [1.898, 10.213, 21.957], [1.903, 6.716, 21.958], [7.331, 2.945, 19.904], [7.189, 6.85, 19.879], [4.293, 1.47, 23.97], [2.994, 10.246, 15.939], [3.15, 6.715, 23.546], [3.592, 6.507, 18.663], [4.851, 1.61, 18.14], [2.044, 6.916, 19.827], [6.309, 7.21, 18.032], [1.0, 5.056, 20.226], [0.478, 10.021, 18.229], [0.489, 4.97, 22.443], [4.099, 8.624, 16.609], [1.855, 8.468, 23.915], [6.611, 3.578, 14.648], [0.655, 8.466, 20.273], [8.402, 10.215, 23.546], [7.104, 1.47, 23.925], [9.7, 8.489, 18.596], [5.852, 8.414, 20.327], [4.295, 4.962, 23.965], [0.488, 8.47, 22.44], [5.736, 8.467, 22.446], [8.898, 3.796, 19.051], [3.026, 0.31, 18.03], [6.428, 4.948, 20.137], [8.476, 1.303, 19.987], [8.295, 9.919, 18.029], [1.925, 1.44, 15.323], [9.298, 4.947, 16.518], [8.79, 8.349, 12.643], [3.762, 3.988, 14.148], [6.627, 4.832, 17.168], [2.638, 6.534, 16.376], [7.741, 7.445, 14.14], [0.823, 3.975, 15.047], [2.958, 6.557, 13.934], [1.893, 8.209, 12.622], [4.948, 2.766, 15.024], [7.144, 8.798, 11.715], [8.395, 2.227, 13.152], [1.494, 8.742, 15.687], [5.26, 1.496, 13.502], [8.862, 6.498, 18.869], [7.601, 5.987, 11.851], [6.966, 8.917, 16.266], [9.648, 1.56, 17.747], [5.408, 5.929, 14.954]]}, "structure_after_r2SCAN": {"cell_angstrom": [10.5, 10.5, 29.0], "elements": "O Si Si O O Si Si O O Si O O O O O O Si Si O O O O O Si O O O O O Si O O Si Si Si O O O O O Si O Si O O Si O Si O O O O O O Si Si Si O Si O Si O O O O O Si Si Si O O O O O Hf O O O O O Hf O Hf O Hf O O O O Hf O O O O O Hf O Hf Hf O Hf O O Hf Hf O O O O Hf O O Hf O O Hf Hf O Hf Hf O Hf Hf O O O Hf O O O O Hf O Hf O O Hf Hf O O O O O O O Nb O Sr Sr O O O Sr Nb O Sr O O O O Sr Sr O", "tags": "1000100101101101111100110000111110100111001011001001100111001011001001112222122121212212112222211222212112121122122112121111112121122112221111111111111111111111111", "positions_angstrom": [[9.067, 4.984, 13.979], [0.858, 0.258, 6.416], [0.683, 7.931, 6.068], [0.767, 7.976, 7.698], [5.138, 10.549, 11.54], [5.648, 7.048, 6.323], [1.409, 3.101, 6.481], [0.436, 6.684, 15.138], [6.904, 7.275, 5.27], [0.78, 2.508, 14.69], [8.542, 1.48, 10.319], [8.52, 2.298, 7.944], [2.98, 1.384, 11.994], [3.648, 10.168, 13.839], [2.857, 6.079, 7.788], [0.749, 2.452, 13.011], [0.162, 8.323, 15.366], [4.252, 0.703, 12.74], [10.061, 9.649, 9.593], [0.678, 1.014, 10.842], [10.346, 3.455, 6.223], [1.143, 9.414, 5.534], [9.812, 2.039, 15.143], [9.7, 0.37, 10.634], [4.306, 6.373, 5.667], [8.108, 4.556, 6.722], [7.948, 8.412, 7.355], [8.141, 2.042, 5.47], [10.192, 7.615, 11.649], [8.364, 2.953, 9.491], [6.0, 5.915, 10.191], [1.926, 8.164, 9.697], [4.28, 5.815, 13.893], [8.178, 8.204, 5.734], [5.87, 9.268, 10.898], [1.36, 10.481, 7.939], [1.685, 6.778, 5.54], [1.789, 3.338, 10.682], [6.267, 9.482, 9.34], [10.239, 8.911, 13.924], [8.206, 0.493, 6.024], [6.148, 6.028, 7.471], [7.533, 5.395, 10.527], [6.993, 0.261, 7.119], [9.536, 8.51, 16.477], [1.582, 2.082, 11.664], [1.627, 2.932, 8.068], [8.802, 3.104, 6.547], [9.229, 10.307, 12.074], [5.395, 8.51, 7.052], [6.852, 3.969, 8.973], [9.914, 3.55, 9.515], [3.323, 6.119, 10.418], [9.749, 0.4, 6.538], [2.838, 5.842, 6.194], [0.976, 3.808, 9.35], [4.778, 6.487, 11.0], [4.732, 8.102, 11.091], [6.639, 9.308, 7.787], [1.596, 1.596, 5.848], [10.182, 5.208, 15.135], [2.412, 4.269, 5.908], [5.136, 5.842, 12.484], [7.963, 3.863, 11.022], [9.667, 7.594, 5.545], [8.064, 9.692, 5.029], [2.25, 6.529, 9.239], [0.899, 9.18, 8.789], [7.376, 5.182, 8.039], [8.301, 5.946, 9.17], [4.716, 3.702, 16.696], [1.064, 5.443, 9.357], [4.751, 7.131, 22.125], [4.421, 8.88, 23.936], [3.272, 10.631, 23.51], [7.23, 5.381, 23.889], [6.794, 2.95, 18.015], [9.674, 8.884, 23.933], [7.272, 10.634, 21.93], [1.134, 3.917, 18.015], [0.608, 1.881, 22.403], [0.994, 7.225, 18.142], [5.865, 5.38, 22.411], [8.546, 8.964, 20.122], [3.275, 3.63, 23.507], [1.977, 5.386, 23.886], [3.782, 3.084, 19.262], [7.278, 7.125, 21.928], [5.984, 1.813, 20.247], [7.377, 10.64, 19.738], [4.748, 3.631, 22.116], [4.747, 10.634, 22.125], [9.999, 7.134, 22.12], [1.976, 1.881, 23.876], [9.673, 5.386, 23.936], [1.937, 10.613, 19.597], [3.262, 9.088, 19.878], [8.528, 7.131, 23.513], [5.863, 1.883, 22.414], [9.671, 1.877, 23.931], [8.526, 3.632, 23.518], [5.852, 10.556, 18.273], [2.023, 3.635, 21.923], [2.017, 3.586, 19.745], [4.753, 8.787, 18.535], [7.278, 3.632, 21.931], [4.833, 1.298, 15.987], [9.999, 3.635, 22.127], [1.094, 1.893, 20.191], [7.246, 5.826, 13.714], [9.993, 10.631, 22.115], [7.232, 8.881, 23.881], [10.309, 5.44, 18.338], [2.023, 10.628, 21.922], [2.027, 7.13, 21.923], [7.463, 3.356, 19.879], [7.317, 7.267, 19.836], [4.417, 1.886, 23.935], [3.119, 10.497, 15.906], [3.275, 7.13, 23.511], [3.721, 6.904, 18.659], [4.976, 1.984, 18.108], [2.158, 7.317, 19.801], [6.403, 7.625, 18.015], [1.119, 5.464, 20.199], [0.628, 10.412, 18.176], [0.614, 5.385, 22.408], [4.252, 8.925, 16.567], [1.98, 8.883, 23.88], [6.707, 3.801, 14.568], [0.774, 8.876, 20.23], [8.526, 10.63, 23.512], [7.229, 1.885, 23.89], [9.839, 8.878, 18.526], [5.98, 8.83, 20.293], [4.419, 5.377, 23.93], [0.612, 8.885, 22.405], [5.861, 8.882, 22.411], [9.095, 4.203, 19.185], [3.213, 0.591, 18.014], [6.548, 5.36, 20.078], [8.596, 1.698, 19.942], [8.437, 10.299, 17.981], [2.006, 1.648, 15.288], [9.387, 5.105, 16.545], [8.886, 8.375, 12.532], [3.829, 4.26, 14.127], [6.61, 5.244, 17.2], [2.806, 6.829, 16.37], [7.899, 7.608, 14.166], [0.897, 4.135, 15.002], [3.086, 6.833, 13.886], [1.947, 8.448, 12.588], [5.033, 3.034, 14.98], [7.175, 8.835, 11.689], [8.494, 2.431, 13.09], [1.632, 8.98, 15.661], [5.203, 1.814, 13.412], [8.942, 6.896, 18.753], [7.858, 6.269, 11.88], [7.104, 9.248, 16.232], [9.765, 1.955, 17.723], [5.507, 6.171, 14.939]]}, "run_times": ["melt and quench of 2 cells with the learned potential PET-MAD, 64 runs (163 atoms): 3,030 to 8,620 s each on 4 vCPUs (AMD EPYC, Intel Xeon).", "r²SCAN relaxation, 128 runs (163 atoms): 146 to 1,236 s each on 16 vCPUs (AMD EPYC, Intel Xeon).", "HSE06 single point, 4 runs (163 atoms): 432 to 804 s each on 16 vCPUs (AMD EPYC)."]}